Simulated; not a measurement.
{"formula": "C6H4Cl8N2P4", "space_group": "P2_1/c", "property": "refractive index and optical absorption", "method": {"name": "r²SCAN+rVV10 by independent particles, moved to HSE06's gap, without excitons, local fields, phonons or spin–orbit coupling", "program": "dft", "known_error": "In our tests on three crystals of molecules or rare-gas atoms the refractive index was 6 to 9% too high, partly because their relaxed cells are denser than the measured ones."}, "notes": ["Local fields, which are strong in a molecule or a molecular ion, would lower the index most along its bonds, and can halve the birefringence.", "The onsets rest on HSE06's gap, which is too narrow in such crystals, and leave out excitons, which lower a real edge and so take back much of that error, or reverse it. In our two tests, that gap lay 0.3 and 0.4 eV above the measured edge of absorption.", "Coordinates of k are in the reciprocal axes of the conventional cell.", "The remaining notes are on the crystal's structure and ground state.", "In a crystal of molecules, the gap in r²SCAN+rVV10 was typically 35 to 45% narrower than by G₀W₀ in our tests."], "values": {"refractive_index_at_long_wavelengths": 1.85, "electronic_permittivity": 3.44, "refractive_index_at_589_nm": 1.9, "refractive_index_at_589_nm_by_polarisation": {"at 11° from c": 1.86, "along b": 1.88, "at 13° from a": 1.97}, "birefringence_at_long_wavelengths": 0.105, "birefringence_at_589_nm": 0.111, "abbe_number": 25, "onset_of_direct_absorption_at_1_per_μm_eV": 4.35, "onset_above_band_gap_eV": 0.09, "onset_of_direct_absorption_at_10_per_μm_eV": 4.65, "direct_absorption_at_589_nm_per_μm": 0, "efficiency_of_an_ideal_solar_cell_0.5_μm_thick_by_direct_absorption_percent": 0.0}, "structure": {"cell": {"a": 6.302, "b": 20.183, "c": 7.541, "beta": 113.81}, "sites": [["C", "4e", 0.0417, 0.0617, 0.0871], ["C", "4e", 0.185, 0.5386, 0.5031], ["C", "4e", 0.2269, 0.0233, 0.0905], ["H", "4e", 0.3273, 0.5693, 0.5061], ["H", "4e", 0.4024, 0.0418, 0.1623], ["P", "4e", 0.1135, 0.1988, 0.0764], ["P", "4e", 0.1292, 0.1403, 0.414], ["N", "4e", 0.0853, 0.1255, 0.1786], ["Cl", "4e", 0.1547, 0.5956, 0.0669], ["Cl", "4e", 0.1841, 0.6993, 0.6785], ["Cl", "4e", 0.3517, 0.1733, 0.9621], ["Cl", "4e", 0.375, 0.0697, 0.5576]], "relaxed_in": "r²SCAN+rVV10", "starting_structure": "a measured one from the Crystallography Open Database"}, "ground_state": {"method": "r²SCAN+rVV10", "program": "dft", "energy_above_hull_meV_per_atom": 158, "magnetic_order": "none"}, "notes_on_the_results": {"notes": ["Every transition is moved up by 0.80 eV, which makes the least direct gap 4.33 eV, as in HSE06. The band gap in HSE06 is 4.27 eV, and without phonons nothing is absorbed between the two.", "The transition across r²SCAN+rVV10's least direct gap, at a point near k = (0.07, 0, 0.24), is weak: its Kane energy 2|p|²/m is 0.43 eV, as a mean over polarisations. The first transition at that point whose mean Kane energy is 1 eV or more lies 0.82 eV higher.", "Some polarisation reaches 1 per μm at 4.33 eV, and at 4.97 eV all of them do, a spread of 0.64 eV. The first polarisation lies along b and the last perpendicular to the bc plane, 90° apart.", "Up to 11 eV, the mean ε₂, smoothed by 0.1 eV, has peaks of 2.9 at 5.3 eV, 5.3 at 6.3 eV and 2.5 at 8.4 eV."]}, "run_times": {"this_property": ["HSE06 single point with band energies (48 atoms, 9 k-points, bands at 9 k-points): 38 s on 32 vCPUs (Intel Xeon).", "r²SCAN+rVV10 single point with independent-particle optics (48 atoms, 20 k-points, 286 bands, k·p interpolation between the k-points): 96 s on 16 vCPUs (Intel Xeon).", "r²SCAN+rVV10 single point with independent-particle optics (48 atoms, 20 k-points, 1 k-point for the optics, 93 empty bands): 46 s on 16 vCPUs (Intel Xeon).", "Together these used 58 vCPU-minutes."]}}